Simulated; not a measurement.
{"formula": "Mg5(BO3)3F", "space_group": "Pnma", "property": "electronic permittivity and Born charges", "method": {"name": "HSE06 perturbation theory, with the ions held, on the structure from r²SCAN", "program": "dft", "known_error": "In our tests of HSE06 on 19 crystals without moments, the electronic permittivity was typically 2% from the measured one, and at worst 35% too low."}, "notes": ["The indices and the reflectance, at normal incidence, hold well below the gap and above the vibrations, and the polarisability is by Clausius and Mossotti's relation. A single permittivity is a mean over directions, and the single index and the reflectance follow from the mean electronic permittivity. The principal indices are listed lowest first, and the birefringence is their spread.", "Tensors have x along a and y in the plane of a and b, and a Born tensor is that of the atom at its site's listed position, with a row for each direction of the field. An element's sites are numbered in the structure's order.", "The structure's stability wasn't tested in HSE06.", "The remaining notes are on the crystal's structure and ground state.", "The gap in r²SCAN is typically 20 to 30% too narrow, by our tests."], "structure": {"cell": {"a": 10.046, "b": 14.822, "c": 4.528}, "sites": [["Mg", "4c", 0.0808, 0.25, 0.0027], ["Mg", "8d", 0.1312, 0.0571, 0.4996], ["Mg", "8d", 0.1515, 0.6487, 0.4891], ["B", "4c", 0.2223, 0.25, 0.4538], ["B", "8d", 0.0743, 0.576, 0.0354], ["O", "4c", 0.2537, 0.25, 0.7486], ["O", "8d", 0.0079, 0.1352, 0.8112], ["O", "8d", 0.0542, 0.5546, 0.7431], ["O", "8d", 0.1845, 0.5455, 0.194], ["O", "8d", 0.2007, 0.171, 0.2975], ["F", "4c", 0.4427, 0.25, 0.1849]], "relaxed_in": "r²SCAN", "starting_structure": "a calculated one from the Materials Project"}, "values": {"electronic_permittivity": 2.62, "refractive_index": 1.62, "principal_refractive_indices": [1.604, 1.617, 1.639], "birefringence": 0.034, "reflectance_below_the_gap": 0.056, "electronic_polarisability_Å3_per_formula_unit": 14.1, "electronic_permittivity_tensor": [[2.57, 0, 0], [0, 2.61, 0], [0, 0, 2.68]], "born_charges_e": [{"site": "Mg1", "mean": 2.08, "tensor": [[2.13, 0, 0.09], [0, 2.06, 0], [-0.06, 0, 2.04]]}, {"site": "Mg2", "mean": 2.13, "tensor": [[2.2, 0.05, 0.02], [0.08, 2.12, -0.02], [-0.03, 0.04, 2.08]]}, {"site": "Mg3", "mean": 2.04, "tensor": [[1.88, 0.21, 0.04], [0.22, 2.01, 0.09], [0.02, -0.06, 2.22]]}, {"site": "B1", "mean": 2.05, "tensor": [[1.02, 0, 0.35], [0, 2.55, 0], [0.36, 0, 2.59]]}, {"site": "B2", "mean": 2.09, "tensor": [[2.06, -0.47, 0.25], [-0.45, 1.68, 0.4], [0.25, 0.35, 2.54]]}, {"site": "O1", "mean": -1.71, "tensor": [[-1.3, 0, -0.24], [0, -1.44, 0], [-0.15, 0, -2.4]]}, {"site": "O2", "mean": -1.7, "tensor": [[-1.71, -0.34, 0.2], [-0.46, -1.75, 0.23], [0.23, 0.18, -1.64]]}, {"site": "O3", "mean": -1.77, "tensor": [[-1.4, -0.14, -0.12], [-0.14, -1.5, -0.2], [-0.1, -0.15, -2.42]]}, {"site": "O4", "mean": -1.71, "tensor": [[-2.0, 0.28, -0.28], [0.19, -1.47, 0.15], [-0.28, 0.17, -1.66]]}, {"site": "O5", "mean": -1.7, "tensor": [[-1.33, -0.07, -0.09], [-0.06, -2.09, -0.28], [-0.07, -0.26, -1.67]]}, {"site": "F", "mean": -1.18, "tensor": [[-1.26, 0, -0.11], [0, -1.16, 0], [-0.11, 0, -1.11]]}]}, "ground_state": {"method": "r²SCAN", "program": "dft", "energy_above_hull_meV_per_atom": 0, "magnetic_order": "none"}, "run_times": {"this_property": ["HSE06 single point (72 atoms, 6 k-points): 21 s on 16 vCPUs (AMD EPYC).", "HSE06 DFPT permittivity and Born charges with their ground state (72 atoms, 6 k-points, further k-points of its own for the field's response): 4.2 min on 32 vCPUs (Intel Xeon).", "Together these used 2.3 vCPU-hours."]}}